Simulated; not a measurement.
{"formula": "GaAl7N8", "space_group": "Cm", "property": "a dopant's or impurity's charge states, levels and formation energy", "of": {"defect": "Cd on Ga's site"}, "series": ["Guests on Ga's site in GaAl7N8 (Cm)", "Cd on Ga's site in different crystals"], "results": {"r²SCAN": {"method": {"name": "r²SCAN supercell at one k-point, searched from several starting structures in PBEsol, corrected for its size, and set against HSE06's band edges, with the energies of the states that are stable or nearly so from a larger supercell of 128 atoms", "program": "VASP 6.6.1 for the supercells and the alignment of the band edges, and our DFT code for the host's permittivities, gap in HSE06 and competing phases, with our own scripts for the search, the relaxations and the size correction", "known_error": "As it's run here, 23 levels of single acceptors were 0.20 eV from measured ones on average, or 48% of their mean depth, and mostly too deep. It gave no value for 1 more, which may be the harder ones. The tests of the method as it's run here weren't blind: the calculation, and our rules for which values count, were refined after results on those cases had been seen, though nothing was fitted to them. With earlier builds and no larger supercell, a blind test missed our pass mark on 15 acceptors, whose depths were 0.20 eV from measured ones on average (75% of the mean depth), and mostly too large. Localised holes have come out as much as 0.8 eV too deep, which for Zn in Ga₂O₃ was 108% of the measured depth. Formation energies were checked only for 8 interstitial 3d metals in Si, and were 0.43 eV (16%) from measured ones on average, and mostly too low.", "formation_energies": "They are VASP's, all lowered by 0.07 eV, which is our DFT code's difference from it on single points at a charge of −1, each with its own elements. That is because VASP's PAW files here are lighter."}, "values": {"host_band_gap_in_HSE06_eV": 5.23, "stable_charges": [0, -1], "further_charges_may_be_stable": true, "transition_levels": [{"charges": "0/-1", "rests_on": "the carrier's orbital in the distorted cell without it, which avoids self-interaction", "above_valence_band_eV": 1.29, "below_conduction_band_eV": 3.93, "kind": "hole localised at the defect"}], "formation_energy_with_fermi_level_at_valence_band_top_eV": {"0": 4.19, "-1": 5.48}, "formation_energy_with_fermi_level_in_mid_gap_eV": 2.87, "growth_for_these_energies": {"favours_the_defect": "most", "chemical_potentials_from_elements_at_0_K_eV": {"Cd": 0.0, "Ga": -0.27}, "in_equilibrium_with": ["elemental Cd", "N₂ gas at 1000 K and 1 bar", "solid GaN from the Materials Project"]}, "unpaired_electrons": {"0": 1, "-1": 0}}, "bader_charges": {"method": "Bader's partition of r²SCAN's density in our DFT code, on VASP's structures and spins, in units of e. They are usually much smaller than formal charges.", "by_the_cell's_charge": {"−1": {"guest": 0.95, "atom_that_it_replaces": 1.65, "nearest_neighbours": [{"element": "N", "count": 4, "mean_charge": -2.31, "in_the_perfect_crystal": -2.29}]}}}, "second_code": {"method": "Our DFT code repeated the stable states in r²SCAN as single points on VASP's structures and spins, with its own PAW files and its own energies of the elements. It then searched each for a lower electronic state, with the spin free and the atoms held. The structures, the band edges, any change in a larger supercell and any hydrogen-like estimate are taken from the first calculation, so those aren't checked. For a localised carrier only the closed shell at its structure was repeated, since its energy is taken from that.", "levels_above_valence_band": {"(0/−1)": {"VASP_eV": 1.29, "dft_eV": 1.29, "difference_as_percent_of_the_gap": -0.1}}, "formation_energy_from_the_elements_in_mid_gap": {"VASP_eV": 3.21, "dft_eV": 3.14, "difference_as_percent": -2.3}, "search_by_charge": {"−1": "It found no state more than 0.05 eV lower."}}}, "HSE06": {"method": {"name": "HSE06 supercell at one k-point, with the atoms relaxed from where r²SCAN left them after a search in PBEsol, and corrected for its size, with r²SCAN's changes of energy in a larger supercell of 128 atoms", "program": "Our DFT code, after the semilocal runs in VASP 6.6.1, with our own scripts for the search, the relaxations and the size correction", "known_error": "As it's run here, 22 levels of single acceptors were 0.12 eV from measured ones on average, or 29% of their mean depth. It gave no value for 2 more, which may be the harder ones. The tests of the method as it's run here weren't blind: the calculation, and our rules for which values count, were refined after results on those cases had been seen, though nothing was fitted to them. It usually binds a localised hole less deeply than the study in r²SCAN does."}, "values": {"host_band_gap_eV": 5.23, "stable_charges": [1, 0, -1], "further_charges_may_be_stable": true, "transition_levels": [{"charges": "+1/0", "above_valence_band_eV": 0.4, "below_conduction_band_eV": 4.83}, {"charges": "0/-1", "above_valence_band_eV": 0.96, "below_conduction_band_eV": 4.27}], "capture_of_a_carrier": {"charge_before": 0, "captures": "electron", "zero_phonon_line_eV": 4.27, "relaxation_energy_eV": 0.56, "mean_phonon_energy_meV": 76, "huang_rhys_factor": 7.4, "classical_barrier_to_nonradiative_capture_eV": 6.14, "emission_peak_if_radiative_eV": 3.71, "emission_width_at_300_K_eV": 0.51}}}, "DD-RSH-CAM": {"method": {"name": "DD-RSH-CAM supercell at one k-point, with the atoms relaxed from where r²SCAN left them after a search in PBEsol, and corrected for its size, with r²SCAN's changes of energy in a larger supercell of 128 atoms", "program": "Our DFT code, after the semilocal runs in VASP 6.6.1, with our own scripts for the search, the relaxations and the size correction", "known_error": "As it's run here, 20 levels of single acceptors were 0.53 eV from measured ones on average, or 122% of their mean depth, and mostly too deep. We count that as a miss. It gave no value for 4 more, which may be the harder ones. The tests of the method as it's run here weren't blind: the calculation, and our rules for which values count, were refined after results on those cases had been seen, though nothing was fitted to them. Localised holes have come out over 1 eV too deep, which for Li in MgO is over 150% of the measured depth."}, "values": {"host_band_gap_eV": 5.99, "stable_charges": [1, 0, -1], "further_charges_may_be_stable": true, "transition_levels": [{"charges": "+1/0", "above_valence_band_eV": 0.95, "below_conduction_band_eV": 5.04}, {"charges": "0/-1", "above_valence_band_eV": 1.53, "below_conduction_band_eV": 4.45}], "capture_of_a_carrier": {"charge_before": 0, "captures": "electron", "zero_phonon_line_eV": 4.45, "relaxation_energy_eV": 0.66, "mean_phonon_energy_meV": 75, "huang_rhys_factor": 8.9, "classical_barrier_to_nonradiative_capture_eV": 5.44, "emission_peak_if_radiative_eV": 3.79, "emission_width_at_300_K_eV": 0.55}}}}, "agreement": "The functionals r²SCAN, HSE06 and DD-RSH-CAM agree that this defect can turn negative (an acceptor level), but not on whether it can also turn positive (a donor level): in r²SCAN it is stable at a charge of 0 and −1; in HSE06 and DD-RSH-CAM at +1, 0 and −1. A level counts here however deep it is, and needn't dope the crystal. In r²SCAN a state at a disputed charge isn't counted, so that difference may not be real. Further charges may be stable in each. Of the levels that can be compared, (0/−1) differs most: r²SCAN, HSE06 and DD-RSH-CAM put it 25%, 18% and 26% of the way up their gaps, and differ by 8% of the gap. These results aren't independent: the hybrids start from r²SCAN's structures and spins, or from each other's, and try no other charge, and r²SCAN takes HSE06's band edges.", "formation_energy_from_the_elements_in_mid_gap": {"about": "The guest comes from its element at 0 K, and any atom that it replaces returns to its own, so no compound limits their chemical potentials. The Fermi level is in the middle of HSE06's gap, and each method has its own lowest charge there. The elements have r²SCAN's structures and magnetic orders in each method, but for weak moments and moves worth under 0.05 eV, and any change that r²SCAN found in a larger supercell is added in each. Unless it's noted otherwise, the r²SCAN and rev-vdW-DF2 values are VASP's, shifted by our DFT code's difference from it on single points in r²SCAN. The HSE06 value comes from the same code and supercells as its levels, with no dispersion forces. The rev-vdW-DF2 value comes from single points in VASP on r²SCAN's structures and spins, at each charge within 0.5 eV of the lowest in r²SCAN. HSE06's and rev-vdW-DF2's formation energies haven't been checked against measurements.", "r²SCAN": {"program": "VASP, shifted towards our DFT code", "charge": -1, "energy_eV": 3.14}, "HSE06": {"program": "our DFT code", "charge": -1, "energy_eV": 3.18, "by_charge_with_fermi_level_at_valence_band_top_eV": {"+1": 4.44, "0": 4.84, "−1": 5.8}}, "rev-vdW-DF2": {"program": "VASP, shifted towards our DFT code", "charge": -1, "energy_eV": 3.04}, "agreement": {"on_the_sign": "they agree", "spread_eV": 0.14, "spread_as_percent_of_the_mean_size": 4}}, "explaining_quantities": {"about": "These are for the first supercell, and the charges that came out stable, except those whose energy is only an estimate. Each functional relaxes from the last one's structure, and stops once it's predicted to gain under 8 meV more (16 in r²SCAN, after its first step), so distances may be a few hundredths of an Å off its own minimum, or still the last one's. One k-point can split bonds that should be equal, by as much as 6% for a soft centre in a narrow gap, and so a splitting of that size doesn't show a real distortion. A guest's move off its site may be false too. Orbitals are Kohn–Sham ones at the supercell's one k-point, which misses the band edges, and count from that functional's own valence-band top with no correction for the cell's charge, so they aren't transition levels. The nearest atoms needn't all be bonded.", "host_band_edges_on_r²SCAN's_structure_with_the_mean_potentials_aligned": {"r²SCAN": {"valence_band_top_eV": 0.0, "conduction_band_bottom_eV": 4.48}, "HSE06": {"valence_band_top_eV": -0.63, "conduction_band_bottom_eV": 4.59}}, "host_static_permittivity_in_r²SCAN_principal_values": [8.0, 8.0, 9.3], "r²SCAN": {"moments_and_shares": "within VASP's atomic spheres", "nearest_atoms_of_the_replaced_atom_Å": {"N": [1.94, 1.94, 1.94, 1.95]}, "by_charge": {"0": {"nearest_atoms_Å": {"N": [2.13, 2.13, 2.13, 2.22]}, "guest_off_its_site_Å": 0.05, "largest_move_of_a_host_atom_Å": 0.22, "percent_of_the_trapped_carrier_on_the_guest": 15}, "-1": {"nearest_atoms_Å": {"N": [2.18, 2.18, 2.18, 2.19]}, "guest_off_its_site_Å": 0.03, "largest_move_of_a_host_atom_Å": 0.26, "the_cell's_moment_μB": 0, "highest_filled_orbital": {"eV": 0.41, "percent_on_the_guest": 13}, "lowest_empty_orbital": {"eV": 5.45, "percent_on_the_guest": 5}}}}, "HSE06": {"moments_and_shares": "Hirshfeld's and Voronoi's, in our DFT code", "nearest_atoms_of_the_replaced_atom_Å": {"N": [1.93, 1.93, 1.94, 1.95]}, "by_charge": {"+1": {"nearest_atoms_Å": {"N": [2.08, 2.15, 2.15, 2.22]}, "guest_off_its_site_Å": 0.09, "largest_move_of_a_host_atom_Å": 0.22, "the_cell's_moment_μB": 2, "moment_on_the_guest_μB": 0.16, "highest_filled_orbital": {"eV": -0.04, "percent_on_the_guest": 8}, "lowest_empty_orbital": {"eV": 1.03, "percent_on_the_guest": 10}}, "0": {"nearest_atoms_Å": {"N": [2.12, 2.12, 2.12, 2.25]}, "guest_off_its_site_Å": 0.06, "largest_move_of_a_host_atom_Å": 0.24, "the_cell's_moment_μB": 1, "moment_on_the_guest_μB": 0.08, "highest_filled_orbital": {"eV": 0.25, "percent_on_the_guest": 9}, "lowest_empty_orbital": {"eV": 1.27, "percent_on_the_guest": 10}}, "-1": {"nearest_atoms_Å": {"N": [2.15, 2.15, 2.16, 2.17]}, "guest_off_its_site_Å": 0.02, "largest_move_of_a_host_atom_Å": 0.24, "the_cell's_moment_μB": 0, "highest_filled_orbital": {"eV": 0.37, "percent_on_the_guest": 9}, "lowest_empty_orbital": {"eV": 6.22, "percent_on_the_guest": 4}}}}, "DD-RSH-CAM": {"moments_and_shares": "Hirshfeld's and Voronoi's, in our DFT code", "nearest_atoms_of_the_replaced_atom_Å": {"N": [1.93, 1.93, 1.94, 1.95]}, "by_charge": {"+1": {"nearest_atoms_Å": {"N": [2.08, 2.17, 2.17, 2.23]}, "guest_off_its_site_Å": 0.1, "largest_move_of_a_host_atom_Å": 0.24, "the_cell's_moment_μB": 2, "moment_on_the_guest_μB": 0.13, "highest_filled_orbital": {"eV": 0.08, "percent_on_the_guest": 9}, "lowest_empty_orbital": {"eV": 2.16, "percent_on_the_guest": 10}}, "0": {"nearest_atoms_Å": {"N": [2.12, 2.12, 2.12, 2.3]}, "guest_off_its_site_Å": 0.09, "largest_move_of_a_host_atom_Å": 0.26, "the_cell's_moment_μB": 1, "moment_on_the_guest_μB": 0.07, "highest_filled_orbital": {"eV": 0.27, "percent_on_the_guest": 8}, "lowest_empty_orbital": {"eV": 2.46, "percent_on_the_guest": 9}}, "-1": {"nearest_atoms_Å": {"N": [2.16, 2.16, 2.16, 2.18]}, "guest_off_its_site_Å": 0.02, "largest_move_of_a_host_atom_Å": 0.25, "the_cell's_moment_μB": 0, "highest_filled_orbital": {"eV": 0.38, "percent_on_the_guest": 8}, "lowest_empty_orbital": {"eV": 7.07, "percent_on_the_guest": 4}}}}}, "structure": {"host": {"relaxed_in": "r²SCAN", "relaxed_by": "our DFT code", "cell": {"a": 10.019, "b": 6.231, "c": 7.364, "beta": 132.87}, "sites": [["Ga", "2a", 0, 0, 0], ["Al", "2a", 0.0854, 0, 0.6667], ["Al", "2a", 0.5012, 0, 0.0005], ["Al", "2a", 0.5827, 0, 0.666], ["Al", "4b", 0.2511, 0.2502, 0.5008], ["Al", "4b", 0.3348, 0.2494, 0.1681], ["N", "2a", 0.3109, 0, 0.0007], ["N", "2a", 0.3929, 0, 0.6667], ["N", "2a", 0.8052, 0, 1], ["N", "2a", 0.8928, 0, 0.6602], ["N", "4b", 0.0613, 0.2506, 0.5008], ["N", "4b", 0.1471, 0.2548, 0.1709]], "starting_structure": "an ordered model of a disordered alloy, made by putting other elements into a structure from the Materials Project or the Crystallography Open Database and relaxing it with the learned potential PET-OMat"}, "defect_in_r²SCAN": {"supercell_vectors_Å": [[-5.009, -6.231, -5.396], [5.009, -6.231, 5.396], [-5.01, -6.231, 5.398]], "the_16_nearest_atoms_from_the_guest_by_charge_Å": {"0": [["N", 0.61, 1.76, 1.04], ["N", 0.61, -1.76, 1.04], ["N", 0.63, 0.0, -2.04], ["N", -2.22, 0.0, 0.02], ["N", 3.03, 0.0, 0.02], ["Al", 2.47, -1.58, 0.94], ["Al", 2.47, 1.58, 0.94], ["Al", 2.49, 0.0, -1.82], ["Al", -0.04, -1.57, -2.72], ["Al", -0.04, 1.57, -2.72], ["Al", -0.04, -3.15, 0.02], ["Al", -0.04, 3.15, 0.02], ["Al", -0.04, 1.58, 2.75], ["Al", -0.04, -1.58, 2.75], ["Al", -2.59, 0.0, -1.84], ["Al", -2.57, -1.61, 0.95]], "-1": [["N", 0.72, 1.77, 1.04], ["N", 0.72, -1.77, 1.05], ["N", 0.74, 0.0, -2.05], ["N", -2.19, 0.0, 0.01], ["Al", -2.52, 0.0, -1.8], ["Al", -2.51, -1.57, 0.93], ["Al", -2.51, 1.57, 0.92], ["Al", 0.04, -1.55, -2.72], ["Al", 0.04, 1.55, -2.72], ["Al", 0.05, 3.13, 0.03], ["Al", 0.05, -3.13, 0.03], ["N", 3.14, 0.0, 0.02], ["Al", 2.55, -1.57, 0.93], ["Al", 2.55, 1.57, 0.93], ["Al", 2.57, 0.0, -1.81], ["Al", 0.04, 1.59, 2.73]]}}}, "notes": {"on all the methods": ["Charges from +3 to −3 were calculated, in a supercell of 64 atoms whose images lie 9.6 Å apart. There, at one mean-value k-point, away from Γ, VASP relaxed 45 defect structures with PBEsol, and then, with r²SCAN, the best at each charge that the defect held. A relaxation stops, often at its first step in the second functional, once it is predicted to gain under 4 meV more in the first or 8 meV in the second (16 after its first step), and that gain is counted. One that runs out of steps may have up to 50 meV left. The size correction (after Kumagai and Oba) uses a static permittivity of 8.0 to 9.3 by axis. Of the structures in PBEsol, 4 began from random distortions, at a charge of −1. Where PBEsol left other forms near the best there, the lowest few were relaxed in r²SCAN too. Last, three in PBEsol began from the best structure of a nearby charge. That stage found no clearly lower state that is counted.", "Only the nearest neighbours are listed, so longer bonds may be left out.", "Every value leaves out spin–orbit coupling, which in r²SCAN hardly changes the host's gap.", "The host was relaxed with its symmetry kept. On a coarser k-mesh that both codes took, VASP's gap with the supercell's PAW files differs from our DFT code's in HSE06 by −0.008 eV (−0.2%), and in DD-RSH-CAM by −0.045 eV (−0.7%). The conduction-band bottom is set by our DFT code's gap, so depths below it from VASP's cells would change by as much against VASP's own.", "DD-RSH-CAM's share of exact exchange comes from the electronic permittivity in r²SCAN, and wasn't made self-consistent. Fitted to the screening in the random-phase approximation on r²SCAN's bands, its inverse range is 1.44 Å⁻¹.", "The search can still miss a lower structure. In 91 settled defects of a random sample, twelve further random starting structures at each charge that they held lowered the least energy at some Fermi level by over 0.1 eV in 11, in r²SCAN's first supercell. The median of those falls was 0.4 eV (17% of the gap), and the largest 1.9 eV. Counting unstable charges too, 27 of 424 states fell by over 0.1 eV. This record's values include no such further random structures.", "To scale any error here, 0.1 eV is 1.9% of this crystal's gap in HSE06. The tests and other runs of ours that the methods' notes cite mostly used earlier builds of the programs."], "on r²SCAN": ["Aligned by the mean electrostatic potential, HSE06's valence-band top lies 0.63 eV below r²SCAN's, and its conduction-band bottom 0.11 eV above r²SCAN's, whose gap is 4.48 eV with the supercell's settings. Unless it is said below, a deep level stays put while those edges move, so its depth changes by that edge's shift.", "With r²SCAN, VASP also relaxed the states that are stable or nearly so in a larger supercell, of 128 atoms whose images lie 11.8 Å apart, and corrected them likewise. That changed their energies by +0.03 eV at 0 with the hole trapped and +0.02 eV at −1. The results include those changes, while the structures and the relaxation that follows a capture are the first cell's. Any other charge takes the change of the nearest one that was repeated without a trapped carrier. Counting from the valence-band top, the first cell alone gave (0/−1) at 1.30 eV.", "At the level (0/−1) the hole is localised on a single N (one with 3 Al and 1 Cd neighbours). Its energy is taken from the orbital that it empties, in the distorted cell with that orbital filled, since r²SCAN would spread it out, and moves with the valence-band top from r²SCAN to HSE06. It isn't known whether the defect can turn positive, since no starting structure put a second hole into the first one's distortion.", "At a charge of −1, it has 4 N at 2.18 Å, where Ga had 4 N at 1.94 Å. At a charge of 0 the defect has the localised hole. 42% of its orbital is on one N, with 15% on one Cd and 13% in all on two more N nearby. The first N's 3 bonds to Al, of 1.84 Å, lengthen by 0.05 Å, and its bond to Cd, of 2.19 Å, lengthens by 0.03 Å.", "These energies put the crystal 2 meV per atom above its competing phases of other formulas, which is within the functional's error, so it is taken as level with them, which narrows the chemical potentials' range or fixes them.", "The following capture's numbers are only for information, and aren't settled, since the carrier is loosely trapped, and in an earlier test in GaN such a one's emission came out 0.8 eV too low, or 23% of its gap. At a charge of 0 the defect can capture an electron from the conduction-band bottom, which frees 3.93 eV. The atoms then move, by 1.1 amu^½ Å in mass-weighted distance, and give 0.49 eV to phonons, so the emission peaks at 3.45 eV. Of that relaxation, 0.22 eV is the correction for the cell's size, mostly for the ions' polarisation beyond it. The motion and its forces are only those within the cell. By the forces that set off that motion, the phonons' mean energy is 78 meV, and so the Huang–Rhys factor is 6.2. That makes the band 0.46 eV wide at half its height in the cold, and 0.48 eV at 300 K. The two states' parabolas cross 6.1 eV up, which is the classical barrier to capture without light. Any error in HSE06's gap passes into these energies.", "These further numbers aren't settled. A state at a charge of +1 isn't counted, since this method can't put a further, loosely held hole on the same footing as the trapped first one. If it is counted, then by r²SCAN's own states, at +3, +2, +1, 0, −1 and −3, without the trapped one, (+1/0) lies 0.08 eV above the valence-band top. A carrier in a wide orbital is counted from its band edge there, and moves with it from r²SCAN to HSE06. The energy of so spread a hole depends on the cell. At its one k-point, the perfect crystal's highest filled level lies 0.11 eV below the valence-band top.", "With the Fermi level at the valence-band top, the formation energy is 18.22 eV at a charge of −3. By these runs that charge is never stable, and in a larger cell the defect may not keep it.", "N₂ is taken as no richer than at 1000 K and 1 bar, and all else is at 0 K.", "The supercell's shape and volume were held, and the strain around this Cd reaches its images, so the formation energies may be too high or too low.", "In GaN, two holes that spread as far over their neighbours as this one still came out about 0.2 eV too deep, or 6% of its gap, in the larger supercell. HSE06 often makes so wide a gap too narrow, by a few tenths of an eV or, in the widest, by over 2 eV, so levels may lie further from one edge or both than is given, and one just inside the true gap may be missed. The edges' error also passes into the formation energies of charged states, and of those with a shallow or localised carrier.", "The chemical potentials rest on energies at 0 K in r²SCAN, by our DFT code, of the elements, the host and any competing phases, each relaxed within its symmetry and searched for lower magnetic states in small cells. Those phases were picked from lists of known and predicted crystals by earlier calculations and learned potentials' estimates, so one may have been missed. Unmeasured cells that seem to be only the host with a little of the guest weren't counted."], "on HSE06": ["Our DFT code then relaxed the perfect cell and seven of the defect's structures in HSE06, on the same lattice. The perfect cell's atoms moved by up to 0.01 Å, which gained 0.01 eV, and the defect's structures were given the same moves beforehand. The valence-band top and the gap of 5.23 eV are HSE06's by our DFT code for the crystal's own cell, whose atoms were relaxed likewise, but on a k-mesh and with its symmetry kept. That hardly changed the gap.", "At each structure's end our DFT code searched for a lower electronic state, with the net spin free. The atoms were held in that search, so it can miss a state that is lower only once they have moved. For the states that count it found none more than 0.03 eV lower.", "With r²SCAN, VASP also relaxed the states that are stable or nearly so in a larger supercell, of 128 atoms whose images lie 11.8 Å apart, and corrected them likewise. That changed their energies by +0.03 eV at 0 and +0.02 eV at −1. HSE06 wasn't run in that cell, and its energies at those charges are given the same changes. Any other charge takes the change of the nearest one that was repeated without a trapped carrier. Where its own hole is spread and not trapped, that state takes the change of the one without it.", "As the Fermi level rises through the gap, the defect's charge goes from +1 to 0, then −1. (+1/0) lies 0.40 eV above the valence-band top and 4.83 eV below the conduction-band bottom. (0/−1) lies 0.96 eV above the valence-band top and 4.27 eV below the conduction-band bottom.", "Counting from the valence-band top, the study from r²SCAN's energies, in the same gap, has (0/−1) at 1.30 eV. That study's energy at a charge of 0 isn't plain r²SCAN's, whose self-interaction tends to spread a carrier. The trapped hole's energy is taken from its orbital, as calculated in the same structure without that carrier.", "At a charge of −1, it has 4 N at 2.16 Å, where Ga had 4 N at 1.93 Å. At a charge of 0, with one unpaired electron and 49% of the atoms' spin on one N, it has 4 N at 2.12 to 2.25 Å, where Ga had 4 N at 1.93 Å. At a charge of +1, with two unpaired electrons and 61% of the atoms' spin on three N, it has 4 N at 2.08 to 2.22 Å, where Ga had 4 N at 1.93 Å.", "The defect's own relaxation in HSE06 gained 0.06 eV at +3, 0.02 eV at +2, 0.03 eV at +1, 0.01 eV at 0, 0.01 eV at −1 and 0.01 eV at −3. With self-interaction taken out, the study in r²SCAN traps a hole 1.30 eV from the valence-band top, at a charge of 0. Methods can differ by half an eV or more on such a carrier, even on one structure.", "At a charge of 0 the defect can capture an electron from the conduction-band bottom, which frees 4.27 eV. The atoms then move, by 1.1 amu^½ Å in mass-weighted distance, and give 0.56 eV to phonons, so the emission peaks at 3.71 eV. Of that relaxation, 0.22 eV is the correction for the cell's size, mostly for the ions' polarisation beyond it. The motion and its forces are only those within the cell. By the forces that set off that motion, the phonons' mean energy is 76 meV, and so the Huang–Rhys factor is 7.4. That makes the band 0.49 eV wide at half its height in the cold, and 0.51 eV at 300 K. The two states' parabolas cross 6.1 eV up, which is the classical barrier to capture without light. Any error in HSE06's gap passes into these energies. Stiff modes rule the phonons' mean energy, so the Huang–Rhys factor is a lower bound. This hybrid's light, as it's calculated here, wasn't checked against measurement.", "No starting structure put a second hole into the first one's distortion, so a state with two may lie lower than any here, which would deepen its level or add one.", "HSE06 often makes so wide a gap too narrow, by a few tenths of an eV or, in the widest, by over 2 eV, so levels may lie further from one edge or both than is given, and one just inside the true gap may be missed.", "The search can miss holes that are trapped on separate anions, and the hybrid was given a further start for them only where its notes say so, on one choice of atoms. So a state with several holes may lie lower than any here, by some tenths of an eV or more, which would move or add levels on the valence band's side."], "on DD-RSH-CAM": ["Our DFT code then relaxed the perfect cell and seven of the defect's structures in DD-RSH-CAM, on the same lattice. The perfect cell's atoms moved by up to 0.01 Å, which gained 0.00 eV, and the defect's structures were given the same moves beforehand. The valence-band top and the gap of 5.99 eV are DD-RSH-CAM's by our DFT code for the crystal's own cell, whose atoms were relaxed likewise, but on a k-mesh and with its symmetry kept. That hardly changed the gap. DD-RSH-CAM's share of exact exchange falls from 100% at short range to 23% at long range, which is the inverse of the crystal's electronic permittivity, and is half way between at 0.3 Å.", "At each structure's end our DFT code searched for a lower electronic state, with the net spin free. The atoms were held in that search, so it can miss a state that is lower only once they have moved. For the states that count it found none more than 0.03 eV lower.", "With r²SCAN, VASP also relaxed the states that are stable or nearly so in a larger supercell, of 128 atoms whose images lie 11.8 Å apart, and corrected them likewise. That changed their energies by +0.03 eV at 0 and +0.02 eV at −1. DD-RSH-CAM wasn't run in that cell, and its energies at those charges are given the same changes. Any other charge takes the change of the nearest one that was repeated without a trapped carrier. Where its own hole is spread and not trapped, that state takes the change of the one without it.", "As the Fermi level rises through the gap, the defect's charge goes from +1 to 0, then −1. (+1/0) lies 0.95 eV above the valence-band top and 5.04 eV below the conduction-band bottom. (0/−1) lies 1.53 eV above the valence-band top and 4.45 eV below the conduction-band bottom.", "Counting from the valence-band top, the study from r²SCAN's energies, in HSE06's gap of 5.2 eV, has (0/−1) at 1.30 eV. That puts (0/−1) 3.93 eV below HSE06's conduction-band bottom. That study's energy at a charge of 0 isn't plain r²SCAN's, whose self-interaction tends to spread a carrier. The trapped hole's energy is taken from its orbital, as calculated in the same structure without that carrier.", "At a charge of −1, it has 4 N at 2.16 Å, where Ga had 4 N at 1.94 Å. At a charge of 0, with one unpaired electron and 57% of the atoms' spin on one N, it has 4 N at 2.12 to 2.30 Å, where Ga had 4 N at 1.94 Å. At a charge of +1, with two unpaired electrons and 69% of the atoms' spin on three N, it has 4 N at 2.08 to 2.23 Å, where Ga had 4 N at 1.94 Å.", "The defect's own relaxation in DD-RSH-CAM gained 0.11 eV at +3, 0.04 eV at +2, 0.05 eV at +1, 0.04 eV at 0, 0.01 eV at −1 and 0.02 eV at −3. With self-interaction taken out, the study in r²SCAN traps a hole 1.30 eV from the valence-band top, at a charge of 0. Methods can differ by half an eV or more on such a carrier, even on one structure.", "At a charge of 0 the defect can capture an electron from the conduction-band bottom, which frees 4.45 eV. The atoms then move, by 1.4 amu^½ Å in mass-weighted distance, and give 0.66 eV to phonons, so the emission peaks at 3.79 eV. Of that relaxation, 0.22 eV is the correction for the cell's size, mostly for the ions' polarisation beyond it. The motion and its forces are only those within the cell. By the forces that set off that motion, the phonons' mean energy is 75 meV, and so the Huang–Rhys factor is 8.9. That makes the band 0.52 eV wide at half its height in the cold, and 0.55 eV at 300 K. The two states' parabolas cross 5.4 eV up, which is the classical barrier to capture without light. Any error in DD-RSH-CAM's gap passes into these energies. Stiff modes rule the phonons' mean energy, so the Huang–Rhys factor is a lower bound. This hybrid's light, as it's calculated here, wasn't checked against measurement.", "No starting structure put a second hole into the first one's distortion, so a state with two may lie lower than any here, which would deepen its level or add one.", "The search can miss holes that are trapped on separate anions, and the hybrid was given a further start for them only where its notes say so, on one choice of atoms. So a state with several holes may lie lower than any here, by some tenths of an eV or more, which would move or add levels on the valence band's side."]}, "run_times": ["HSE06 single point, with a search for lower states, in our DFT code, 2 runs (64 atoms): 47 to 99 s each on 8 vCPUs (AMD EPYC).", "HSE06 relaxation, with a search for lower states, in our DFT code, 8 runs (64 atoms): 53 to 1,884 s each on 8 vCPUs (AMD EPYC, Intel Xeon).", "HSE06 band edges of the host in our DFT code (16 atoms): 16 s on 16 vCPUs (AMD EPYC).", "HSE06 relaxation of the host's own cell in our DFT code (16 atoms): 155 s on 8 vCPUs (Intel Xeon).", "HSE06 band edges of the host in our DFT code (16 atoms): 84 s on 8 vCPUs (Intel Xeon).", "DD-RSH-CAM single point, with a search for lower states, in our DFT code, 2 runs (64 atoms): 68 to 124 s each on 8 vCPUs (AMD EPYC).", "DD-RSH-CAM relaxation, with a search for lower states, in our DFT code, 8 runs (64 atoms): 70 to 1,539 s each on 8 vCPUs (AMD EPYC, Intel Xeon).", "DD-RSH-CAM band edges of the host in our DFT code (16 atoms): 28 s on 16 vCPUs (AMD EPYC).", "DD-RSH-CAM relaxation of the host's own cell in our DFT code (16 atoms): 94 s on 8 vCPUs (AMD EPYC).", "DD-RSH-CAM band edges of the host in our DFT code (16 atoms): 79 s on 8 vCPUs (AMD EPYC).", "HSE06 single point of a reference in our DFT code, 2 runs (2 to 4 atoms): 33 to 38 s each on 8 vCPUs (AMD EPYC).", "r²SCAN single point, with a search for lower states, in our DFT code, 3 runs (64 atoms): 20 to 27 s each on 8 vCPUs (AMD EPYC).", "r²SCAN single point of a reference in our DFT code, 2 runs (2 to 4 atoms): 4 s each on 8 vCPUs (AMD EPYC)."]}